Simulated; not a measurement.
{"material": "amorphous Si₄₅Ba₃₀B₁₈La₇ oxide", "nominal_atomic_percent": {"B": 6.99, "Ba": 11.65, "La": 2.72, "O": 61.17, "Si": 17.48}, "how_its_cells_were_made": "The learned potential PET-MAD-S 1.6 cooled 6 melts of about 102 atoms (starting temperature 4000 to 4500 K) at 110 to 120 K/ps, with its pressure corrected to DFT's, to 45% of their starting temperature, and then to 300 K in a few ps. VASP, in r²SCAN+rVV10 without spin, then relaxed each glass's atoms and volume at 0 K. Springs kept the hot anions from pairing. So fast a quench leaves more disorder than a real glass has, and the composition may really crystallise or unmix.", "caution": "Some of these results are doubtful; see the notes after them.", "cell": "Number 6 of 6. One cell's values scatter about the glass's.", "atoms_in_the_cell": {"B": 7, "Ba": 12, "La": 3, "O": 63, "Si": 18}, "structure": {"method": "A learned potential's quench, last relaxed in r²SCAN+rVV10 by our DFT code.", "cubic_cell_side_angstrom": 11.717, "positions_angstrom": {"B": [[8.25, 3.03, 3.44], [11.28, 5.48, 10.41], [3.82, 8.36, 7.39], [7.49, 1.45, 5.47], [2.28, 2.12, 0.65], [10.47, 3.7, 2.8], [9.43, 6.85, 3.74]], "Ba": [[11.2, 2.58, 11.33], [9.23, 0.42, 2.16], [6.13, 7.82, 9.28], [9.15, 4.39, 6.38], [0.9, 7.32, 1.86], [1.65, 11.66, 3.31], [4.07, 5.34, 6.7], [3.16, 1.81, 8.6], [6.26, 2.28, 0.1], [11.48, 8.06, 6.19], [3.13, 5.11, 10.83], [7.55, 9.16, 5.61]], "La": [[7.7, 7.88, 1.14], [1.42, 8.3, 9.72], [4.66, 11.3, 5.68]], "O": [[9.18, 6.81, 4.98], [7.5, 0.63, 9.14], [5.64, 8.34, 0.09], [1.52, 7.8, 4.24], [1.96, 3.08, 4.26], [2.54, 4.99, 2.49], [5.92, 2.7, 8.82], [8.75, 6.27, 9.06], [7.58, 6.12, 11.48], [8.56, 8.46, 7.77], [7.04, 0.26, 5.06], [4.41, 3.79, 1.07], [0.45, 10.93, 5.84], [9.0, 9.86, 0.76], [9.05, 8.4, 10.41], [9.32, 4.03, 3.55], [2.18, 2.63, 11.13], [9.7, 7.07, 2.53], [11.55, 2.96, 7.45], [11.68, 4.44, 3.04], [9.98, 1.6, 9.03], [2.05, 4.45, 8.26], [3.8, 1.17, 4.18], [2.74, 11.56, 6.97], [1.54, 2.7, 1.7], [10.2, 0.81, 6.53], [3.79, 2.89, 6.23], [7.6, 2.68, 2.36], [3.6, 7.84, 8.65], [11.36, 9.51, 11.16], [7.78, 4.09, 9.84], [3.98, 8.17, 2.17], [1.9, 10.86, 10.96], [2.96, 7.88, 11.55], [11.35, 4.65, 9.32], [0.58, 6.17, 10.95], [7.43, 1.89, 6.81], [6.48, 8.02, 3.22], [5.15, 5.87, 2.49], [6.77, 4.85, 7.35], [3.33, 9.8, 4.48], [11.01, 7.69, 8.78], [9.51, 10.92, 9.98], [5.34, 0.43, 7.68], [10.93, 0.54, 3.98], [2.8, 8.04, 6.47], [1.1, 9.82, 1.58], [5.0, 8.93, 7.0], [1.09, 9.69, 8.01], [4.43, 3.77, 3.84], [10.45, 2.72, 1.93], [8.74, 1.37, 11.35], [0.56, 0.56, 8.16], [8.11, 2.45, 4.71], [11.49, 0.22, 0.59], [9.77, 10.15, 5.2], [4.2, 7.24, 4.53], [5.27, 5.17, 9.45], [4.0, 10.29, 0.68], [2.84, 0.9, 0.99], [11.64, 5.47, 6.79], [10.05, 5.27, 11.11], [4.33, 0.52, 10.58]], "Si": [[2.92, 8.3, 4.83], [4.2, 4.55, 2.44], [8.9, 0.71, 9.92], [1.27, 11.07, 7.25], [11.0, 1.48, 7.76], [6.54, 1.37, 8.07], [5.02, 7.36, 3.12], [0.48, 4.47, 7.88], [3.53, 2.66, 4.68], [10.67, 11.46, 5.33], [8.55, 5.41, 10.44], [9.73, 9.75, 11.06], [1.46, 3.8, 2.9], [9.43, 7.77, 8.91], [0.61, 10.62, 0.3], [3.34, 11.51, 11.56], [4.14, 8.67, 0.62], [6.45, 4.28, 8.81]]}}, "density": {"method": "The volume that VASP's r²SCAN+rVV10 gave after the learned potential's quench.", "known_error": "It was 4% from the measured density (root mean square) in 45 oxide glasses and dense films.", "g_per_cm3": 3.77}, "thermal_conductivity": {"method": "Calculated by the harmonic theory of Allen and Feldman, in r²SCAN+rVV10 without spin, by our plane-wave PAW DFT code. That relaxed the cell's atoms again at its volume, to 0.003 eV/Å, and found its force constants by perturbation theory, at 500 eV and Γ. They were interpolated to 4×4×4 wavevectors, with the long-ranged forces of the Born charges. A mode's diffusivity sums its couplings to the others by the heat flux, and we gave that sum's delta function a Gaussian's standard deviation of 1.2 meV, which is four spacings of the lower half of the modes. The modes have Bose–Einstein statistics, and the structure is frozen at every temperature. Anharmonicity, the long free paths of sound waves, any electrons' heat and a film's interfaces are left out.", "known_error": "It usually reads low, and it failed its check on films. For about 55 bulk oxide glasses at room temperature, it gave a median 0.8 of the measured value, and 0.65 to 1.1 for eight in ten. About a quarter of those were measured as diffusivities, which we multiplied by our own heat capacities. For 19 oxide and nitride films the median was 0.8 too, but that range was 0.5 to 1.6, and it predicted the changes between one laboratory's films no better than assuming none. In–Zn and In–Ga–Zn oxides read 0.45 to 0.75, and no oxide of Hf or Zr could be checked. Other temperatures are nearly unchecked, and the cold values can be much lower still, as Si₃N₄'s was at 100 K.", "at_300_k_w_per_m_k": 0.449, "along_x_y_and_z_at_300_k_w_per_m_k": [0.461, 0.473, 0.414], "by_temperature_w_per_m_k": {"100 K": 0.291, "150 K": 0.355, "200 K": 0.397, "250 K": 0.426, "300 K": 0.449, "400 K": 0.481, "500 K": 0.502, "600 K": 0.516}}, "dielectric_response": {"method": "Perturbation theory in r²SCAN+rVV10 by our DFT code, on a shifted 2×2×2 mesh, with the ions' part from the harmonic modes at Γ. One soft mode can dominate that part in a cell.", "known_error": "These weren't themselves checked against measurements. In 356 oxide cells both constants were a median 2% above those of a method in VASP, whose static constant erred by about 25% against measured oxides. That one was 1.6 to 1.8 times too high for five of nine films with much La or Zr, and only 0.4 to 0.6 of the four highest measured constants, those of Nb₂O₅, SrTa₂O₆, LaLuO₃ and a bismuth borate.", "electronic_dielectric_constant": 2.69, "static_dielectric_constant": 8.2, "mean_born_charges_e": {"B": 2.07, "Ba": 2.63, "La": 3.93, "O": -1.81, "Si": 3.13}}, "notes_on_the_results": {"caution": ["In this cell, as last relaxed in r²SCAN+rVV10 by our DFT code, boron has only two neighbours within 2 Å at 1 of 7 sites. The learned potential's fast quench often leaves such atoms, which a real glass needn't have. In r²SCAN+rVV10, cells with them typically have a harmonic mode at 1,800 to 2,100 cm⁻¹, which cells without them lack."]}, "run_times": ["r²SCAN+rVV10 relaxation, perturbation theory with a field and Allen–Feldman sums in our DFT code (103 atoms): 540 s on 16 vCPUs (AMD EPYC)."]}